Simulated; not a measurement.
{"material": "amorphous Al₃₄Nb₁₁Te₅₅ oxide", "family": "optical oxide films and glasses", "design": {"base": "Te", "second": "Nb", "second_percent": 11, "third": "Al", "third_percent": 34, "fourth": null, "fourth_percent": 0}, "nominal_atomic_percent": {"Al": 11.79, "Nb": 3.81, "O": 65.34, "Te": 19.06}, "method": "One cell of this glass, which learned potentials quenched from the melt and DFT then relaxed. One cell's values scatter about the glass's. Springs kept the hot anions from pairing. So fast a quench leaves more disorder than a real glass has, and the composition may really crystallise or unmix. VASP then calculated the cells in r²SCAN+rVV10 at one k-point, without spin. A cell counts as relaxed if no force is over 0.15 eV/Å. A learned potential proposes how the ions follow a strain or a field, and directions in which it slides are pinned. That can leave one cell's modulus a fifth too high. The moduli are Voigt's averages, an upper bound. Neighbours are counted within 1.32 times the cation's usual distance to its three nearest anions, and their means are over the cations. The mean bond length averages each kind of bond's median. The formation energy is from the elements' crystals and molecules, whose runs had their own cutoff and k-meshes, with no correction. The electrons' responses are plain r²SCAN's. The spectrum is of independent electrons on a finer mesh, with the empty bands raised by HSE06's shift. Tauc's line is fitted where α is 30,000 to 200,000 per cm, and no gap is given where it ends well below the cells' lowest transitions. The index is at 633 nm, from ε∞ in a finite field, with that spectrum's dispersion.", "check_against_measurements": {"summary": "Against measurements on dense films and bulk glasses of oxides and oxynitrides, this method's mean error, and its root-mean-square error in a change, were: density 1% low and 5% (45 cases); Young's modulus 18% low and 21% (29 cases); index 1% high and 3% (34 cases); dielectric constant κ 3% low and 37% (76 cases); Tauc gap 13% low and 23% (31 cases, and 1 with no value). Over amorphous materials of all sorts, they were 1% high and 2% for 50 bond lengths, and 1% high and 13% for 53 coordination numbers. No formation energy or thermal conductivity was compared.", "properties": {"density": {"bar": "met", "least_change_taken_as_resolved": "12%"}, "Young's modulus": {"bar": "missed, with an error in a change of 21% (23% among films), against a bar of 11% and 64% for predicting no change", "least_change_taken_as_resolved": "26%"}, "refractive index": {"bar": "missed, with an error in a change of 4.1% among films, against a bar of 3.5% and 19% for predicting no change", "least_change_taken_as_resolved": "7%"}, "dielectric constant κ": {"bar": "missed, with an error in a change of 37% (45% among films), against a bar of 15% and 90% for predicting no change", "least_change_taken_as_resolved": "57%"}, "Tauc gap": {"bar": "missed, with an error in a change of 23%, against a bar of 9% and 39% for predicting no change", "least_change_taken_as_resolved": "26%"}, "mean bond length": {"bar": "missed, with an error in a change of 2.7% among films, against a bar of 2% and 22% for predicting no change", "least_change_taken_as_resolved": "4%"}, "mean coordination number": {"bar": "missed, with an error in a change of 13% (15% among films), against a bar of 10% and 69% for predicting no change", "least_change_taken_as_resolved": "17%"}}}, "atoms_in_the_cell": {"Al": 12, "Nb": 4, "O": 66, "Te": 19}, "density_g_per_cm3": 4.583, "youngs_modulus_gpa": 59.744, "mean_coordination": 4.371, "mean_bond_length_angstrom": 1.909, "formation_energy_ev_per_atom": -1.972, "static_dielectric_constant": 11.587, "refractive_index": 1.946, "tauc_gap_ev": 3.607, "bulk_modulus_gpa": 41.223, "shear_modulus_gpa": 23.737, "electronic_dielectric_constant": 3.613, "hse06_gap_between_levels_at_gamma_ev": 3.784, "failures": [], "structure_from_the_learned_potential": {"cubic_cell_side_angstrom": 11.409, "positions_angstrom": {"Al": [[5.281, 5.41, 3.275], [2.532, 3.181, 3.199], [5.636, 0.219, 0.018], [9.986, 5.572, 7.248], [5.88, 1.906, 9.217], [0.588, 0.851, 0.456], [7.634, 10.521, 9.943], [3.471, 8.053, 3.473], [8.998, 1.312, 1.556], [3.026, 9.589, 6.916], [9.001, 10.309, 3.564], [7.962, 9.029, 0.831]], "Nb": [[0.711, 5.826, 3.277], [6.368, 0.447, 3.346], [0.833, 4.247, 0.175], [3.943, 1.482, 6.107]], "O": [[1.287, 11.064, 10.787], [0.868, 2.115, 3.608], [8.006, 6.851, 9.325], [10.927, 6.439, 8.455], [2.937, 9.125, 2.235], [6.855, 10.271, 0.218], [8.325, 4.153, 4.898], [10.276, 0.925, 0.438], [7.256, 7.405, 0.699], [11.311, 6.962, 4.713], [10.001, 7.097, 11.101], [2.234, 6.828, 3.371], [5.889, 7.358, 6.853], [7.256, 9.401, 8.545], [8.032, 0.151, 2.457], [7.976, 1.67, 6.037], [4.825, 1.838, 10.812], [6.433, 2.401, 3.832], [6.219, 0.214, 9.717], [6.561, 5.203, 2.093], [4.014, 4.305, 2.755], [10.812, 4.416, 6.227], [4.905, 9.892, 7.239], [3.48, 4.228, 11.303], [8.937, 4.54, 8.188], [3.489, 5.521, 8.938], [0.782, 0.512, 8.257], [3.341, 7.801, 7.513], [9.143, 6.875, 6.403], [3.166, 2.178, 1.747], [5.792, 4.948, 4.886], [8.866, 0.274, 9.284], [1.2, 9.503, 6.548], [5.226, 10.346, 3.041], [8.872, 9.339, 10.678], [7.491, 2.715, 9.198], [5.517, 0.458, 5.241], [9.772, 9.254, 4.896], [5.527, 1.377, 7.475], [10.495, 4.681, 3.571], [11.247, 0.574, 5.757], [1.722, 5.529, 6.991], [0.139, 8.641, 9.924], [7.592, 10.768, 4.661], [2.952, 11.407, 6.448], [4.879, 7.058, 3.706], [4.071, 10.74, 0.296], [10.523, 4.288, 0.273], [2.719, 9.856, 8.755], [5.675, 1.039, 1.668], [1.405, 4.333, 2.079], [7.928, 1.734, 0.177], [1.134, 4.567, 9.529], [3.424, 2.075, 4.447], [1.805, 4.352, 4.608], [1.183, 0.036, 1.885], [5.214, 3.577, 8.965], [3.273, 2.978, 7.019], [1.327, 6.418, 11.214], [11.196, 6.674, 1.937], [1.124, 2.425, 11.278], [3.508, 8.598, 5.208], [10.31, 0.13, 3.301], [8.833, 9.076, 2.326], [9.088, 2.731, 2.558], [7.68, 4.698, 11.032]], "Te": [[2.352, 0.141, 9.365], [4.172, 6.908, 6.017], [9.085, 1.964, 10.096], [9.69, 8.047, 9.371], [1.232, 3.801, 6.346], [1.582, 6.341, 8.851], [6.686, 3.367, 5.473], [0.264, 7.906, 0.357], [0.722, 0.237, 3.801], [6.982, 0.128, 6.498], [7.384, 5.028, 9.122], [8.084, 5.798, 1.173], [9.851, 3.073, 4.231], [3.395, 3.685, 9.396], [3.525, 10.915, 2.087], [11.263, 10.662, 7.084], [5.561, 8.584, 8.401], [4.654, 3.114, 1.061], [9.479, 7.409, 4.629]]}}, "structure_relaxed_by_dft": {"cubic_cell_side_angstrom": 11.48, "positions_angstrom": {"Al": [[5.3, 5.433, 3.289], [2.549, 3.203, 3.225], [5.7, 0.23, 0.046], [10.035, 5.592, 7.292], [5.906, 1.915, 9.295], [0.605, 0.861, 0.448], [7.67, 10.569, 10.002], [3.485, 8.084, 3.509], [9.076, 1.319, 1.558], [3.009, 9.663, 6.967], [9.058, 10.396, 3.574], [8.027, 9.094, 0.825]], "Nb": [[0.721, 5.851, 3.28], [6.441, 0.499, 3.379], [0.852, 4.259, 0.169], [3.956, 1.483, 6.153]], "O": [[1.316, 11.153, 10.843], [0.866, 2.131, 3.622], [8.119, 6.85, 9.375], [10.975, 6.411, 8.535], [3.009, 9.198, 2.281], [6.934, 10.355, 0.22], [8.407, 4.169, 4.889], [10.359, 0.946, 0.438], [7.328, 7.46, 0.69], [11.362, 7.026, 4.682], [10.077, 7.137, 11.175], [2.228, 6.88, 3.379], [5.891, 7.47, 6.904], [7.237, 9.45, 8.617], [8.104, 0.169, 2.471], [8.015, 1.689, 6.144], [4.856, 1.831, 10.911], [6.514, 2.423, 3.901], [6.266, 0.227, 9.798], [6.551, 5.275, 2.057], [4.037, 4.313, 2.788], [10.895, 4.439, 6.287], [4.893, 9.966, 7.293], [3.476, 4.218, 11.354], [8.911, 4.564, 8.162], [3.481, 5.532, 8.987], [0.696, 0.436, 8.316], [3.345, 7.875, 7.553], [9.257, 6.917, 6.42], [3.195, 2.191, 1.769], [5.87, 4.96, 4.881], [8.899, 0.273, 9.379], [1.2, 9.564, 6.561], [5.281, 10.459, 3.086], [8.915, 9.364, 10.718], [7.526, 2.736, 9.306], [5.56, 0.49, 5.287], [9.8, 9.307, 4.906], [5.557, 1.39, 7.537], [10.582, 4.693, 3.606], [11.331, 0.546, 5.775], [1.723, 5.53, 7.038], [0.147, 8.64, 9.981], [7.66, 10.918, 4.685], [2.94, 0.014, 6.52], [4.883, 7.074, 3.748], [4.163, 10.798, 0.379], [10.608, 4.28, 0.27], [2.7, 9.935, 8.802], [5.761, 1.077, 1.691], [1.422, 4.354, 2.084], [8.002, 1.749, 0.184], [1.148, 4.564, 9.573], [3.409, 2.093, 4.499], [1.808, 4.39, 4.628], [1.191, 0.076, 1.896], [5.229, 3.582, 9.062], [3.306, 2.975, 7.081], [1.32, 6.432, 11.243], [11.296, 6.662, 1.903], [1.154, 2.436, 11.347], [3.523, 8.649, 5.242], [10.4, 0.121, 3.311], [8.888, 9.159, 2.328], [9.178, 2.746, 2.562], [7.748, 4.76, 11.108]], "Te": [[2.301, 0.15, 9.369], [4.183, 6.991, 6.078], [9.121, 1.966, 10.161], [9.766, 8.077, 9.443], [1.231, 3.829, 6.353], [1.559, 6.332, 8.892], [6.773, 3.427, 5.512], [0.276, 7.918, 0.337], [0.737, 0.255, 3.786], [7.01, 0.162, 6.55], [7.435, 5.068, 9.197], [8.103, 5.844, 1.191], [9.923, 3.09, 4.231], [3.406, 3.698, 9.432], [3.6, 10.972, 2.147], [11.301, 10.695, 7.072], [5.537, 8.673, 8.461], [4.655, 3.128, 1.054], [9.538, 7.462, 4.652]]}}, "run_times": ["melt and quench on the learned potential PET-MAD-S 1.6 (with VASP's single points, to correct its pressure), 6 runs (101 to 104 atoms): 7,032 to 11,407 s each on 4 vCPUs (AMD EPYC).", "r²SCAN+rVV10 relaxation in VASP, 6 runs (101 to 104 atoms): 353 to 2,153 s each on 16 vCPUs (AMD EPYC, Intel Xeon).", "r²SCAN response to a field in VASP, 4 runs (101 to 104 atoms): 1,517 to 3,493 s each on 16 vCPUs (AMD EPYC).", "r²SCAN+rVV10 force constants in VASP, 4 runs (101 to 104 atoms): 513 to 910 s each on 16 vCPUs (AMD EPYC, Intel Xeon).", "r²SCAN+rVV10 elastic constants in VASP, 6 runs (101 to 104 atoms): 736 to 1,572 s each on 16 vCPUs (AMD EPYC, Intel Xeon).", "HSE06 levels in VASP, 4 runs (101 to 104 atoms): 252 to 406 s each on 16 vCPUs (AMD EPYC, Intel Xeon).", "r²SCAN optical spectrum in VASP, 4 runs (101 to 104 atoms): 604 to 1,037 s each on 16 vCPUs (AMD EPYC)."]}